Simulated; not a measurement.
{"series": "dissociative adsorption, as the strain changes (reaction: SiH₄(g) → SiH₃* + H*; crystal: Si; face: (001)-2×1; cover of the other sites: none; at the two atoms of one dimer (bare Si and bare Si))", "what_changes": "the strain", "about": "These values are gathered from the members' own records, and the series may have further members that aren't given here. A pair of members is compared in the methods that have both. The methods disagree on it if two put it in opposite orders, each by more than any stated margin, and it's otherwise too close to tell if one is within that margin. Signs are counted likewise. A percentage is null where the mean size is within the margin. Agreement between methods doesn't show that they're right.", "quantities": [{"quantity": "the barrier from the lowest earlier minimum on the surface to the saddle, in eV", "methods_and_checks": ["Plane-wave PAW DFT on slabs in the DFT code, with no zero-point terms. A learned potential proposed the structures, r²SCAN+rVV10 converged them, and any other method is a single point on those. This sort of step missed our check against measurements. Against 3 measured activation energies of hydrides' and HCl's sticking on Si(001) and Ge(001), with zero-point terms added and the lowest of our mechanisms for each, r²SCAN+rVV10 was off by 0.33 eV on average (98% of their mean size), and too low in each. On the same structures the error was 0.26 eV (77%) in HSE06-D3(BJ), 0.21 eV (62%) in rev-vdW-DF2, 0.19 eV (57%) in RPBE. An apparent activation energy of sticking is only a rough measure of the saddle's energy from the gas. RPBE has no dispersion term, so can put a state that dispersion binds, as it does a large adsorbed molecule, far too high. The methods' agreement is therefore also counted without it."], "members": [{"member": "strained by −3.0% in its plane", "r²SCAN+rVV10": 0.3, "HSE06-D3(BJ)": 0.34, "rev-vdW-DF2": 0.38, "RPBE": 0.35}, {"member": "strained by −1.5% in its plane", "r²SCAN+rVV10": 0.26, "HSE06-D3(BJ)": 0.3, "rev-vdW-DF2": 0.34, "RPBE": 0.32}, {"member": "none", "note": "Its own record lists a doubt.", "r²SCAN+rVV10": 0.23, "HSE06-D3(BJ)": 0.26, "rev-vdW-DF2": 0.3, "RPBE": 0.28}, {"member": "strained by +1.5% in its plane", "note": "Its own record lists a doubt.", "r²SCAN+rVV10": 0.19, "HSE06-D3(BJ)": 0.21, "rev-vdW-DF2": 0.25, "RPBE": 0.23}, {"member": "strained by +3.0% in its plane", "r²SCAN+rVV10": 0.16, "HSE06-D3(BJ)": 0.17, "rev-vdW-DF2": 0.23, "RPBE": 0.21}], "agreement": {"margin": 0.03, "all methods but RPBE": {"on_each_member's_sign": {"agree": 5, "disagree": 0}, "on_each_pair's_order": {"agree": 8, "disagree": 0, "too_close_to_tell": 2}}, "all methods": {"on_each_member's_sign": {"agree": 5, "disagree": 0}, "on_each_pair's_order": {"agree": 7, "disagree": 0, "too_close_to_tell": 3}}, "HSE06-D3(BJ) against r²SCAN+rVV10": {"on_each_member's_sign": {"agree": 5, "disagree": 0}, "on_each_pair's_order": {"agree": 8, "disagree": 0, "too_close_to_tell": 2}, "mean_difference": 0.028, "mean_absolute_difference_as_percent_of_the_mean_size": 12.3, "mean_absolute_difference_in_changes_between_members_as_percent_of_their_mean_size": 22.9}, "rev-vdW-DF2 against r²SCAN+rVV10": {"on_each_member's_sign": {"agree": 5, "disagree": 0}, "on_each_pair's_order": {"agree": 8, "disagree": 0, "too_close_to_tell": 2}, "mean_difference": 0.072, "mean_absolute_difference_as_percent_of_the_mean_size": 31.6, "mean_absolute_difference_in_changes_between_members_as_percent_of_their_mean_size": 14.3}, "RPBE against r²SCAN+rVV10": {"on_each_member's_sign": {"agree": 5, "disagree": 0}, "on_each_pair's_order": {"agree": 7, "disagree": 0, "too_close_to_tell": 3}, "mean_difference": 0.05, "mean_absolute_difference_as_percent_of_the_mean_size": 21.9, "mean_absolute_difference_in_changes_between_members_as_percent_of_their_mean_size": 11.4}}}, {"quantity": "the largest rise on the whole way from the reactants to the products, any desorption included, in eV", "methods_and_checks": ["Plane-wave PAW DFT on slabs in the DFT code, with no zero-point terms. A learned potential proposed the structures, r²SCAN+rVV10 converged them, and any other method is a single point on those. This sort of step missed our check against measurements. Against 3 measured activation energies of hydrides' and HCl's sticking on Si(001) and Ge(001), with zero-point terms added and the lowest of our mechanisms for each, r²SCAN+rVV10 was off by 0.33 eV on average (98% of their mean size), and too low in each. On the same structures the error was 0.26 eV (77%) in HSE06-D3(BJ), 0.21 eV (62%) in rev-vdW-DF2, 0.19 eV (57%) in RPBE. An apparent activation energy of sticking is only a rough measure of the saddle's energy from the gas. RPBE has no dispersion term, so can put a state that dispersion binds, as it does a large adsorbed molecule, far too high. The methods' agreement is therefore also counted without it."], "members": [{"member": "strained by −3.0% in its plane", "r²SCAN+rVV10": 0.3, "HSE06-D3(BJ)": 0.34, "rev-vdW-DF2": 0.38, "RPBE": 0.35}, {"member": "strained by −1.5% in its plane", "r²SCAN+rVV10": 0.26, "HSE06-D3(BJ)": 0.3, "rev-vdW-DF2": 0.34, "RPBE": 0.32}, {"member": "none", "note": "Its own record lists a doubt.", "r²SCAN+rVV10": 0.23, "HSE06-D3(BJ)": 0.26, "rev-vdW-DF2": 0.3, "RPBE": 0.28}, {"member": "strained by +1.5% in its plane", "note": "Its own record lists a doubt.", "r²SCAN+rVV10": 0.19, "HSE06-D3(BJ)": 0.21, "rev-vdW-DF2": 0.25, "RPBE": 0.23}, {"member": "strained by +3.0% in its plane", "r²SCAN+rVV10": 0.16, "HSE06-D3(BJ)": 0.17, "rev-vdW-DF2": 0.23, "RPBE": 0.21}], "agreement": {"margin": 0.03, "all methods but RPBE": {"on_each_member's_sign": {"agree": 5, "disagree": 0}, "on_each_pair's_order": {"agree": 8, "disagree": 0, "too_close_to_tell": 2}}, "all methods": {"on_each_member's_sign": {"agree": 5, "disagree": 0}, "on_each_pair's_order": {"agree": 7, "disagree": 0, "too_close_to_tell": 3}}, "HSE06-D3(BJ) against r²SCAN+rVV10": {"on_each_member's_sign": {"agree": 5, "disagree": 0}, "on_each_pair's_order": {"agree": 8, "disagree": 0, "too_close_to_tell": 2}, "mean_difference": 0.028, "mean_absolute_difference_as_percent_of_the_mean_size": 12.3, "mean_absolute_difference_in_changes_between_members_as_percent_of_their_mean_size": 22.9}, "rev-vdW-DF2 against r²SCAN+rVV10": {"on_each_member's_sign": {"agree": 5, "disagree": 0}, "on_each_pair's_order": {"agree": 8, "disagree": 0, "too_close_to_tell": 2}, "mean_difference": 0.072, "mean_absolute_difference_as_percent_of_the_mean_size": 31.6, "mean_absolute_difference_in_changes_between_members_as_percent_of_their_mean_size": 14.3}, "RPBE against r²SCAN+rVV10": {"on_each_member's_sign": {"agree": 5, "disagree": 0}, "on_each_pair's_order": {"agree": 7, "disagree": 0, "too_close_to_tell": 3}, "mean_difference": 0.05, "mean_absolute_difference_as_percent_of_the_mean_size": 21.9, "mean_absolute_difference_in_changes_between_members_as_percent_of_their_mean_size": 11.4}}}, {"quantity": "the saddle's energy from the gas, in eV", "methods_and_checks": ["Plane-wave PAW DFT on slabs in the DFT code, with no zero-point terms. A learned potential proposed the structures, r²SCAN+rVV10 converged them, and any other method is a single point on those. This sort of step missed our check against measurements. Against 3 measured activation energies of hydrides' and HCl's sticking on Si(001) and Ge(001), with zero-point terms added and the lowest of our mechanisms for each, r²SCAN+rVV10 was off by 0.33 eV on average (98% of their mean size), and too low in each. On the same structures the error was 0.26 eV (77%) in HSE06-D3(BJ), 0.21 eV (62%) in rev-vdW-DF2, 0.19 eV (57%) in RPBE. An apparent activation energy of sticking is only a rough measure of the saddle's energy from the gas. RPBE has no dispersion term, so can put a state that dispersion binds, as it does a large adsorbed molecule, far too high. The methods' agreement is therefore also counted without it."], "members": [{"member": "strained by −3.0% in its plane", "r²SCAN+rVV10": -0.12, "HSE06-D3(BJ)": -0.19, "rev-vdW-DF2": 0.01, "RPBE": 0.37}, {"member": "strained by −1.5% in its plane", "r²SCAN+rVV10": -0.15, "HSE06-D3(BJ)": -0.21, "rev-vdW-DF2": -0.03, "RPBE": 0.33}, {"member": "none", "note": "Its own record lists a doubt.", "r²SCAN+rVV10": -0.18, "HSE06-D3(BJ)": -0.24, "rev-vdW-DF2": -0.06, "RPBE": 0.29}, {"member": "strained by +1.5% in its plane", "note": "Its own record lists a doubt.", "r²SCAN+rVV10": -0.21, "HSE06-D3(BJ)": -0.27, "rev-vdW-DF2": -0.1, "RPBE": 0.23}, {"member": "strained by +3.0% in its plane", "r²SCAN+rVV10": -0.24, "HSE06-D3(BJ)": -0.29, "rev-vdW-DF2": -0.13, "RPBE": 0.2}], "agreement": {"margin": 0.03, "all methods but RPBE": {"on_each_member's_sign": {"agree": 3, "disagree": 0, "too_close_to_tell": 2}, "on_each_pair's_order": {"agree": 6, "disagree": 0, "too_close_to_tell": 4}}, "all methods": {"on_each_member's_sign": {"agree": 0, "disagree": 5}, "on_each_pair's_order": {"agree": 6, "disagree": 0, "too_close_to_tell": 4}}, "HSE06-D3(BJ) against r²SCAN+rVV10": {"on_each_member's_sign": {"agree": 5, "disagree": 0}, "on_each_pair's_order": {"agree": 6, "disagree": 0, "too_close_to_tell": 4}, "mean_difference": -0.06, "mean_absolute_difference_as_percent_of_the_mean_size": 33.3, "mean_absolute_difference_in_changes_between_members_as_percent_of_their_mean_size": 13.3}, "rev-vdW-DF2 against r²SCAN+rVV10": {"on_each_member's_sign": {"agree": 3, "disagree": 0, "too_close_to_tell": 2}, "on_each_pair's_order": {"agree": 6, "disagree": 0, "too_close_to_tell": 4}, "mean_difference": 0.118, "mean_absolute_difference_as_percent_of_the_mean_size": 65.6, "mean_absolute_difference_in_changes_between_members_as_percent_of_their_mean_size": 16.7}, "RPBE against r²SCAN+rVV10": {"on_each_member's_sign": {"agree": 0, "disagree": 5}, "on_each_pair's_order": {"agree": 6, "disagree": 0, "too_close_to_tell": 4}, "mean_difference": 0.464, "mean_absolute_difference_as_percent_of_the_mean_size": 257.8, "mean_absolute_difference_in_changes_between_members_as_percent_of_their_mean_size": 46.7}}}, {"quantity": "the adsorption energy, in eV", "methods_and_checks": ["Plane-wave PAW DFT on slabs in the DFT code, with no zero-point terms. A learned potential proposed the structures, r²SCAN+rVV10 converged them, and any other method is a single point on those. This sort of step missed our check against measurements. Against 3 measured activation energies of hydrides' and HCl's sticking on Si(001) and Ge(001), with zero-point terms added and the lowest of our mechanisms for each, r²SCAN+rVV10 was off by 0.33 eV on average (98% of their mean size), and too low in each. On the same structures the error was 0.26 eV (77%) in HSE06-D3(BJ), 0.21 eV (62%) in rev-vdW-DF2, 0.19 eV (57%) in RPBE. An apparent activation energy of sticking is only a rough measure of the saddle's energy from the gas. RPBE has no dispersion term, so can put a state that dispersion binds, as it does a large adsorbed molecule, far too high. The methods' agreement is therefore also counted without it."], "members": [{"member": "strained by −3.0% in its plane", "r²SCAN+rVV10": -0.42, "HSE06-D3(BJ)": -0.53, "rev-vdW-DF2": -0.37, "RPBE": 0.02}, {"member": "strained by −1.5% in its plane", "r²SCAN+rVV10": -0.41, "HSE06-D3(BJ)": -0.52, "rev-vdW-DF2": -0.36, "RPBE": 0.01}, {"member": "none", "note": "Its own record lists a doubt.", "r²SCAN+rVV10": -0.41, "HSE06-D3(BJ)": -0.5, "rev-vdW-DF2": -0.36, "RPBE": 0.01}, {"member": "strained by +1.5% in its plane", "note": "Its own record lists a doubt.", "r²SCAN+rVV10": -0.41, "HSE06-D3(BJ)": -0.48, "rev-vdW-DF2": -0.36, "RPBE": 0.0}, {"member": "strained by +3.0% in its plane", "r²SCAN+rVV10": -0.4, "HSE06-D3(BJ)": -0.47, "rev-vdW-DF2": -0.35, "RPBE": -0.01}], "agreement": {"margin": 0.03, "all methods but RPBE": {"on_each_member's_sign": {"agree": 5, "disagree": 0}, "on_each_pair's_order": {"agree": 0, "disagree": 0, "too_close_to_tell": 10}}, "all methods": {"on_each_member's_sign": {"agree": 0, "disagree": 0, "too_close_to_tell": 5}, "on_each_pair's_order": {"agree": 0, "disagree": 0, "too_close_to_tell": 10}}, "HSE06-D3(BJ) against r²SCAN+rVV10": {"on_each_member's_sign": {"agree": 5, "disagree": 0}, "on_each_pair's_order": {"agree": 0, "disagree": 0, "too_close_to_tell": 10}, "mean_difference": -0.09, "mean_absolute_difference_as_percent_of_the_mean_size": 22.0, "mean_absolute_difference_in_changes_between_members_as_percent_of_their_mean_size": null}, "rev-vdW-DF2 against r²SCAN+rVV10": {"on_each_member's_sign": {"agree": 5, "disagree": 0}, "on_each_pair's_order": {"agree": 0, "disagree": 0, "too_close_to_tell": 10}, "mean_difference": 0.05, "mean_absolute_difference_as_percent_of_the_mean_size": 12.2, "mean_absolute_difference_in_changes_between_members_as_percent_of_their_mean_size": null}, "RPBE against r²SCAN+rVV10": {"on_each_member's_sign": {"agree": 0, "disagree": 0, "too_close_to_tell": 5}, "on_each_pair's_order": {"agree": 0, "disagree": 0, "too_close_to_tell": 10}, "mean_difference": 0.416, "mean_absolute_difference_as_percent_of_the_mean_size": 101.5, "mean_absolute_difference_in_changes_between_members_as_percent_of_their_mean_size": null}}}, {"quantity": "the reaction energy, in eV", "methods_and_checks": ["Plane-wave PAW DFT on slabs in the DFT code, with no zero-point terms. A learned potential proposed the structures, r²SCAN+rVV10 converged them, and any other method is a single point on those. This sort of step missed our check against measurements. Against 3 measured activation energies of hydrides' and HCl's sticking on Si(001) and Ge(001), with zero-point terms added and the lowest of our mechanisms for each, r²SCAN+rVV10 was off by 0.33 eV on average (98% of their mean size), and too low in each. On the same structures the error was 0.26 eV (77%) in HSE06-D3(BJ), 0.21 eV (62%) in rev-vdW-DF2, 0.19 eV (57%) in RPBE. An apparent activation energy of sticking is only a rough measure of the saddle's energy from the gas. RPBE has no dispersion term, so can put a state that dispersion binds, as it does a large adsorbed molecule, far too high. The methods' agreement is therefore also counted without it."], "members": [{"member": "strained by −3.0% in its plane", "r²SCAN+rVV10": -2.21, "HSE06-D3(BJ)": -2.29, "rev-vdW-DF2": -1.98, "RPBE": -1.59}, {"member": "strained by −1.5% in its plane", "r²SCAN+rVV10": -2.24, "HSE06-D3(BJ)": -2.31, "rev-vdW-DF2": -2.02, "RPBE": -1.65}, {"member": "none", "note": "Its own record lists a doubt.", "r²SCAN+rVV10": -2.28, "HSE06-D3(BJ)": -2.33, "rev-vdW-DF2": -2.04, "RPBE": -1.69}, {"member": "strained by +1.5% in its plane", "note": "Its own record lists a doubt.", "r²SCAN+rVV10": -2.31, "HSE06-D3(BJ)": -2.36, "rev-vdW-DF2": -2.08, "RPBE": -1.73}, {"member": "strained by +3.0% in its plane", "r²SCAN+rVV10": -2.34, "HSE06-D3(BJ)": -2.38, "rev-vdW-DF2": -2.1, "RPBE": -1.77}], "agreement": {"margin": 0.03, "all methods but RPBE": {"on_each_member's_sign": {"agree": 5, "disagree": 0}, "on_each_pair's_order": {"agree": 6, "disagree": 0, "too_close_to_tell": 4}}, "all methods": {"on_each_member's_sign": {"agree": 5, "disagree": 0}, "on_each_pair's_order": {"agree": 6, "disagree": 0, "too_close_to_tell": 4}}, "HSE06-D3(BJ) against r²SCAN+rVV10": {"on_each_member's_sign": {"agree": 5, "disagree": 0}, "on_each_pair's_order": {"agree": 6, "disagree": 0, "too_close_to_tell": 4}, "mean_difference": -0.058, "mean_absolute_difference_as_percent_of_the_mean_size": 2.5, "mean_absolute_difference_in_changes_between_members_as_percent_of_their_mean_size": 30.3}, "rev-vdW-DF2 against r²SCAN+rVV10": {"on_each_member's_sign": {"agree": 5, "disagree": 0}, "on_each_pair's_order": {"agree": 6, "disagree": 0, "too_close_to_tell": 4}, "mean_difference": 0.232, "mean_absolute_difference_as_percent_of_the_mean_size": 10.2, "mean_absolute_difference_in_changes_between_members_as_percent_of_their_mean_size": 15.2}, "RPBE against r²SCAN+rVV10": {"on_each_member's_sign": {"agree": 5, "disagree": 0}, "on_each_pair's_order": {"agree": 7, "disagree": 0, "too_close_to_tell": 3}, "mean_difference": 0.59, "mean_absolute_difference_as_percent_of_the_mean_size": 25.9, "mean_absolute_difference_in_changes_between_members_as_percent_of_their_mean_size": 33.3}}}]}